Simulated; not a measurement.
{"formula": "Li2TiSiO5", "space_group": "P4/nmm", "property": "electric field gradients and quadrupole couplings", "method": {"name": "r²SCAN", "program": "dft", "known_error": "In our tests on 74 crystals, 83 quadrupole couplings of various elements lay typically 10% from the measured ones, and within 25% four times in five, though small ones can be far off."}, "notes": ["The gradients are for atoms at rest. Vzz is the tensor's principal value of largest size. A coupling is the size of eQVzz/h, for the isotope's tabulated quadrupole moment Q (Stone, IAEA, INDC(NDS)-0833, 2021). A site's number counts its element's sites in the structure's order.", "The remaining notes are on the crystal's structure and ground state.", "In a wide-gap oxide of Ti, V, Nb, Ta, Mo or W, the gap in r²SCAN is typically 0 to 15% below the measured edge of absorption, by our tests."], "values": {"sites": {"Li": {"Vzz_1e21_V_per_m2": 0.23, "asymmetry": 0.19, "isotope": "7Li", "quadrupole_coupling_size_MHz": 0.219, "highest_NQR_line_MHz": 0.11}, "Ti": {"Vzz_1e21_V_per_m2": 1.75, "asymmetry": 0.0, "Vzz_axis": "along c (towards a neighbouring O)", "isotope": "49Ti", "quadrupole_coupling_size_MHz": 10.4, "highest_NQR_line_MHz": 2.23}, "Si": {"Vzz_1e21_V_per_m2": 0.28, "asymmetry": 0.0}, "O1": {"Vzz_1e21_V_per_m2": -1.27, "asymmetry": 0.0, "isotope": "17O", "quadrupole_coupling_size_MHz": 0.786, "highest_NQR_line_MHz": 0.236}, "O2": {"Vzz_1e21_V_per_m2": 5.22, "asymmetry": 0.27, "isotope": "17O", "quadrupole_coupling_size_MHz": 3.23, "highest_NQR_line_MHz": 0.957}}}, "structure": {"origin_choice": 2, "cell": {"a": 6.426, "c": 4.394}, "sites": [["Li", "4d", 0, 0, 0], ["Ti", "2c", 0.25, 0.25, 0.4035], ["Si", "2b", 0.75, 0.25, 0.5], ["O", "2c", 0.25, 0.25, 0.792], ["O", "8i", 0.25, 0.5449, 0.2824]], "relaxed_in": "r²SCAN", "starting_structure": "a calculated one from the Materials Project"}, "ground_state": {"method": "r²SCAN", "program": "dft", "energy_above_hull_meV_per_atom": 0, "magnetic_order": "none"}, "run_times": {"this_property": ["r²SCAN single point with electric field gradients (18 atoms, 192 k-points): 9 s on 4 vCPUs (AMD EPYC)."]}}